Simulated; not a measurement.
{"formula": "Ca5Ag4Zn", "space_group": "P4/mmm", "property": "plasma frequency and Fermi velocity", "method": {"name": "r²SCAN", "program": "The DFT code and BoltzTraP2 26.3.1", "known_error": "In our tests on 28 metals, its plasma frequencies missed the measured ones by 13% in the median and were mostly too high, most of all in the magnets Fe and FeSn, at 1.7 and 2.6 times the measured."}, "notes": ["BoltzTraP2 interpolated the bands from 1368 irreducible k-points. The sums over the Fermi surface are at 300 K, without spin–orbit coupling. The plasma frequency is Drude's, unscreened. All electrons are taken to have one mean free path λ, which isn't calculated. Correlations that make electrons heavier are left out."], "values": {"plasma_frequency_eV": 5.79, "rms_fermi_velocity_1e5_m_per_s": 6.39, "resistivity_times_mean_free_path_1e-16_ohm_m2": 10.8, "lowest_plasma_frequency_eV": 5.76, "highest_plasma_frequency_eV": 5.8, "resistivity_times_mean_free_path_along_best_axis_1e-16_ohm_m2": 10.4, "resistivity_times_mean_free_path_along_worst_axis_1e-16_ohm_m2": 11.7}, "structure": {"cell": {"a": 3.689, "c": 18.287}, "sites": [["Ca", "1a", 0, 0, 0], ["Ca", "2g", 0, 0, 0.2004], ["Ca", "2g", 0, 0, 0.4017], ["Ag", "2h", 0.5, 0.5, 0.1002], ["Ag", "2h", 0.5, 0.5, 0.3013], ["Zn", "1d", 0.5, 0.5, 0.5]], "relaxed_in": "r²SCAN", "starting_structure": "a calculated one from the Alexandria database"}, "ground_state": {"method": "r²SCAN", "program": "dft", "energy_above_hull_meV_per_atom": 35, "magnetic_order": "none"}, "notes_on_the_results": {"notes": ["The plasma frequency is 5.80 eV in the ab plane and 5.76 along c, with a root mean square of 5.79. On their own k-mesh, these sums have 0.78 states per eV and atom at the Fermi level.", "The resistivity times λ is 10.4 × 10⁻¹⁶ Ω m² in the ab plane and 11.7 along c, with a harmonic mean of 10.8."]}, "run_times": {"this_property": ["r²SCAN single point with band energies (10 atoms, 256 k-points, bands at 45 k-points): 22 s on 4 vCPUs (AMD EPYC).", "r²SCAN single point with band energies, 9 runs (10 atoms, 256 k-points): from 13 s (bands at 240 k-points) to 23 s (bands at 684 k-points) on 16 vCPUs (AMD EPYC), summing to 2.7 min.", "BoltzTraP2, band interpolation and Boltzmann transport, 5 runs (10 atoms, 10 bands): from 18 s (45 irreducible k-points) to 35 s (1,368 irreducible k-points) on 4 vCPUs (AMD EPYC), summing to 2.1 min.", "Together these used 53 vCPU-minutes."]}}